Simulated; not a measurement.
{"step": "CH3NH2* → CH2NH2* + H*", "face": "CoSi₂(110)", "about": "Part of a network of reactions for the thermal atomic layer deposition of CoSi2 on itself. The slab was cut from the crystal at rev-vdW-DF2's lattice (a = 5.349 Å), and is 7.6 Å thick, with its lowest 60% of atoms held and Co and Si outermost. In rev-vdW-DF2 its surface energy is 16% above that of the lowest face that was tried, (111), at chemical potentials midway between those of the film's equilibria with its two neighbouring solids. In rev-vdW-DF2's tests of this slab with Cl, CO and an adatom, a finer k-mesh than the energies' moved an energy of adsorption by up to 0.03 eV (1.8%), a wider cell (where the site was the same) by 0.02 eV (1.3%), and more held layers by 0.03 eV (1.8%), where the percentages are of those energies' mean size.", "method": "Plane-wave PAW DFT in our DFT code. rev-vdW-DF2 made the structures and vibrations, from starts that learned potentials proposed, and r²SCAN+rVV10, optB88-vdW and RPBE are single points on those structures. optB88-vdW is close kin to rev-vdW-DF2, so their agreement shows little, and RPBE has no dispersion, so it binds large fragments too weakly. A star marks what is adsorbed. Each fragment is alone in its cell on a clean face, where a film that grows is crowded and rough. Energies are electronic, with no zero-point energy unless they say so. The slab is Co30Si60, with its lowest 54 atoms held, in a cell of 1.21 nm² by 25 Å, with a dipole correction. Its k-mesh is 2×2 shifted for structures and 3×3 shifted for energies, which are extrapolated from a Gaussian smearing of 0.2 eV. Each energy had a search for lower electronic states. rev-vdW-DF2's also tested for a magnet, and the other methods have spin only where it found one. Wavenumbers are with the slab held still, so by the reduced mass the stretch of a bond to one of its atoms is too low, by up to about half where that atom is much the lighter. Reactants and products are each at their lowest found, and apart, from runs that aren't among those timed here. Free molecules and solids were relaxed in rev-vdW-DF2 too, in cells and meshes of their own, and each method has one cutoff for them and the slab. Atoms count as bonded within 1.22 times the sum of their covalent radii plus 0.1 Å, and hollows of different stacking aren't told apart.", "search": "The learned potential PET-MAD began 18 scans and 40 guesses with the bonds half made, and refined the lowest, which it also tried at 24 other places. Another learned potential climbed from 32 copies of the lowest tops. DFT tried 2 of the lowest paths, and a lower one may exist. Moves between sites and conformers are taken to be faster than the step. One calculator jumped between all these structures, which is the likely cause of any warning on its trajectory's energy.", "known_errors": ["Against 15 barriers of small molecules on Ru, Rh, Ir and NiAl, derived from measurements (three are those of functionals that match molecular beams, one of them RPBE), the mean absolute error was 0.41 eV (46% of the mean size) in rev-vdW-DF2, 0.50 (55%) in r²SCAN+rVV10, 0.35 (39%) in optB88-vdW and 0.16 (18%) in RPBE. On average rev-vdW-DF2 put the 7 from the gas 0.56 eV (77%) too low, the 5 splittings on the surface 0.29 eV (31%) too low and the 3 recombinations 0.28 eV (22%) too high. In rev-vdW-DF2, 29 differences between them of over 0.2 eV (0.87 on average) were 58% off, and 86% had the right sign. So rev-vdW-DF2 missed our pass mark (0.2 eV and 25%, with differences under 50% off and 85% right in sign). RPBE met it. Trends between faces are barely tested. No measured case had a halogen, a precursor or a large ligand, or was on Mo or a silicide.", "A random 162 steps were searched again on PET-MAD alone, about three times as hard and from another seed. In rev-vdW-DF2 its top was over 0.1 eV lower (about 14% of a typical barrier) in 24, and that much higher in 11. Only 10 of the lower ones were converged saddles that lead to the products, and those were at most 0.5 eV lower.", "As a test of the program alone, VASP made r²SCAN+rVV10 single points on the same structures for 1099 steps of smaller fragments without spin. Its barriers differed from our DFT code's by a mean 0.004 eV (0.6% of their mean size), and by at most 0.03."], "outcome": "The top is a saddle that was converged on DFT's forces, with a negative curvature along its mode. DFT relaxations from its two sides gave the structures before and after it. Those could stop at 0.05 eV/Å, so either may be a shelf and no true minimum.", "top_above_the_reactants_eV": {"rev-vdW-DF2": 1.16, "r²SCAN+rVV10": 1.08, "optB88-vdW": 1.28, "RPBE": 1.38, "range": "0.30 eV, 24% of their mean size (0.20 eV without RPBE)"}, "top_above_the_free_molecule_eV": {"rev-vdW-DF2": -0.05, "r²SCAN+rVV10": -0.25, "optB88-vdW": 0.04, "RPBE": 0.72, "range": "0.97 eV, 366% of their mean size (0.29 eV without RPBE)", "signs": "differ"}, "reaction_energy_eV": {"rev-vdW-DF2": 0.09, "r²SCAN+rVV10": -0.07, "optB88-vdW": 0.12, "RPBE": 0.37, "range": "0.44 eV, 271% of their mean size (0.19 eV without RPBE)", "signs": "differ"}, "rates": {"about": "By transition-state theory, at kT/h over the highest in free energy of the top and the two sides, with no tunnelling, diffusion or count of equivalent paths. Where two fragments meet, a constant is per site, and is to be multiplied by both coverages. The adsorbate's atoms vibrate harmonically on a rigid slab, with imaginary modes and those under 50 cm⁻¹ raised to that, which understates the entropy of what is loosely bound.", "°C": [200, 300, 400], "forward": {"rev-vdW-DF2_zero_point_change_to_the_top_eV": -0.15, "rev-vdW-DF2_prefactor_over_the_top_at_300_°C_per_s": "6.4e+11", "log10_rate_constant_per_s": {"rev-vdW-DF2": [1.1, 3.0, 4.3], "r²SCAN+rVV10": [1.9, 3.6, 4.9], "optB88-vdW": [-0.2, 1.9, 3.4], "RPBE": [-1.2, 1.1, 2.7], "range": [3.1, 2.5, 2.2], "range_without_RPBE": [2.1, 1.7, 1.5]}}, "backward": {"rev-vdW-DF2_zero_point_change_to_the_top_eV": -0.03, "rev-vdW-DF2_prefactor_over_the_top_at_300_°C_per_s": "9.9e+12", "log10_rate_constant_per_s": {"rev-vdW-DF2": [1.9, 3.9, 5.3], "r²SCAN+rVV10": [1.0, 3.1, 4.6], "optB88-vdW": [1.0, 3.1, 4.6], "RPBE": [2.5, 4.4, 5.7], "range": [1.5, 1.3, 1.1], "range_without_RPBE": [0.9, 0.8, 0.7]}}, "from_the_gas": {"about": "Of an ideal gas that is trapped at every collision, and then either leaves or takes this step, on 15 sites a nm².", "collisions_per_site_and_s_at_10_Pa": [14000.0, 13000.0, 12000.0], "log10_chance_per_collision": {"rev-vdW-DF2": [-3.8, -3.9, -4.0], "r²SCAN+rVV10": [-1.7, -2.2, -2.5], "optB88-vdW": [-4.7, -4.7, -4.6], "RPBE": [-12.1, -10.7, -9.8], "range": [10.4, 8.5, 7.3], "range_without_RPBE": [3.0, 2.5, 2.1]}}}, "in_rev-vdW-DF2": {"apart": {"CH3NH2*": "N to 1 Co", "CH2NH2*": "C to 1 Si; N to 1 Si", "H*": "H to 1 Co and 1 Si"}, "along_the_path": {"before": {"eV_against_the_top_on_the_structures_mesh": -1.02, "parting_C1–H2_Å": 1.1, "bonded": "N to 1 Si"}, "top": {"eV_against_the_top_on_the_structures_mesh": 0.0, "parting_C1–H2_Å": 1.54, "bonded": "C to 1 Co; H to 1 Co and 1 Si; N to 1 Si"}, "after": {"eV_against_the_top_on_the_structures_mesh": -0.26, "parting_C1–H2_Å": 2.14, "bonded": "C to 1 Co; H to 1 Co and 1 Si; N to 1 Si"}}, "at_the_top": {"bonds_to_the_slab_Å": {"C1–Co(s)": [2.16], "H2–Co(s)": [1.55], "H2–Si(s)": [1.86], "N5–Si(s)": [2.0]}, "own_bonds_Å": {"C1–H3": 1.1, "C1–H4": 1.09, "C1–N5": 1.49, "N5–H6": 1.03, "N5–H7": 1.03}, "bader_charge_e": -0.36, "bader_charges_e": {"C1": 0.1, "H2": -0.13, "H3": 0.03, "H4": 0.05, "N5": -1.19, "H6": 0.39, "H7": 0.38}, "work_function_eV": {"clean": 5.09, "with_it": 4.28}, "d_band_centre_of_the_bonded_atoms_when_clean_eV": -1.17, "largest_move_of_a_slab_atom_Å": 0.23, "wavenumbers_cm-1": "840i 132 183 223 339 439 663 686 832 932 997 1054 1169 1244 1425 1543 1783 2958 3032 3217 3338", "structure_Å": "C1 0.00 0.00 2.12; H2 -0.76 0.96 1.19; H3 -0.47 0.56 2.95; H4 1.03 -0.25 2.41; N5 -0.76 -1.25 1.83; H6 -0.59 -2.02 2.49; H7 -1.77 -1.06 1.81; Co(s) 0.33 0.72 0.12; Si(s) -1.63 2.07 -0.03; Si(s) -0.15 -1.59 -0.05"}}, "notes": ["No barrier was sought between the gas and its adsorbed state."], "run_times": ["a search for a fragment's poses with the learned potential PET-MAD (97 atoms): 193 s on 16 vCPUs (Intel Xeon).", "a search for a step's saddles with the learned potential PET-MAD (97 atoms): 1,541 s on 16 vCPUs (AMD EPYC).", "rev-vdW-DF2 search for a saddle and its ends in our DFT code, with the learned potential PET-MAD choosing the steps (97 atoms): 795 s on 16 vCPUs (AMD EPYC).", "rev-vdW-DF2 relaxation of a slab in our DFT code (90 atoms): 25 s on 16 vCPUs (AMD EPYC).", "rev-vdW-DF2 single point on a slab in our DFT code, with a search for lower electronic states, 3 runs (90 to 97 atoms): 59 to 470 s each on 16 vCPUs (AMD EPYC, Intel Xeon).", "r²SCAN+rVV10 single point on a slab in our DFT code, with a search for lower electronic states, 2 runs (90 to 97 atoms): 132 to 561 s each on 16 vCPUs (AMD EPYC, Intel Xeon).", "optB88-vdW single point on a slab in our DFT code, with a search for lower electronic states, 2 runs (90 to 97 atoms): 53 to 154 s each on 16 vCPUs (AMD EPYC, Intel Xeon).", "RPBE single point on a slab in our DFT code, with a search for lower electronic states, 2 runs (90 to 97 atoms): 38 to 51 s each on 16 vCPUs (AMD EPYC, Intel Xeon).", "searches for saddles and their ends with a learned potential, and not DFT (97 atoms): 20 s on one shared H100.", "rev-vdW-DF2 force constants of an adsorbate by finite differences in our DFT code, 2 runs (97 atoms): 413 to 454 s each on 16 vCPUs (AMD EPYC, Intel Xeon)."]}